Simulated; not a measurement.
{"formula": "LaPd2Pt", "space_group": "P4/mmm", "property": "optical response and colour of a metal", "method": {"name": "r²SCAN", "program": "dft", "known_error": "In our tests on 21 metals, its reflectance near 633 nm missed the measured one by 4 percentage points in the median, but by 19 to 28 in copper, TiN and AuAl₂, and in an earlier test by 38 in VN."}, "notes": ["The spectrum is that of independent particles, without local fields or spin–orbit coupling. The free electrons' damping isn't calculated, but taken as 0.1 eV. The transitions between bands are smeared by 0.1 eV, and their lifetimes, which would smooth peaks and dips, are left out.", "A reflectance is a flat surface's at normal incidence, and the colour is that of its mirror reflection in daylight. They and ε are means over polarisations. The film is free-standing and has that mean ε, and the sunlight is AM1.5G. The sphere is far smaller than the wavelength, and a value for a range is a mean over photon energy.", "r²SCAN misplaces the f levels of La, so the transitions from or to them are unreliable.", "The lowest plasmon is taken as the first energy at which ε₁ rises through zero with an ε₂ under 2, or under 5 if that zero is sharp. The strongest peak of energy loss can lie far higher."], "structure": {"cell": {"a": 4.214, "c": 4.194}, "sites": [["La", "1a", 0, 0, 0], ["Pd", "2e", 0, 0.5, 0.5], ["Pt", "1c", 0.5, 0.5, 0]], "relaxed_in": "r²SCAN", "starting_structure": "a calculated one from the Alexandria database"}, "values": {"unscreened_plasma_energy_of_free_electrons_eV": 4.68, "least_unscreened_plasma_energy_over_polarisations_eV": 4.49, "polarisation_of_plasmon_and_onset": "along c", "lowest_plasmon_eV": 1.08, "interband_onset_eV": 1.37, "width_of_clear_window_above_plasmon_eV": 0.3, "reflectance_percent": {"450 nm": 50, "550 nm": 50, "633 nm": 52, "650 nm": 52}, "permittivity_at_633_nm": {"ε1": 17, "ε2": 24}, "interband_ε2": {"0.5 eV": 0.12, "0.75 eV": 0.33, "1 eV": 0.34, "1.25 eV": 0.38, "1.5 eV": 3.6, "2 eV": 23, "3 eV": 17, "5 eV": 13}, "colour_CIELAB": {"L*": 76, "a*": 0, "b*": 1, "C*": 1}, "sunlight_absorbed_by_an_opaque_piece_percent": 52, "daylight_through_a_10_nm_film_percent": 19, "width_of_hyperbolic_range_eV": 0.0, "absorption_of_a_small_sphere_in_water_um2_per_um3": {"400 to 700 nm": 9.7, "700 to 1350 nm": 5.1}, "mean_interband_ε2_from_800_to_2500_nm": 0.77}, "ground_state": {"method": "r²SCAN", "program": "dft", "energy_above_hull_meV_per_atom": 33, "magnetic_order": "none"}, "notes_on_the_results": {"notes": ["The free electrons' plasma energy is 4.68 eV (4.5 across c and 5.0 along c). The plasmon is given for light polarised along c, where the crystal conducts best. With the transitions between bands, the lowest plasmon lies at 1.08 eV, where that polarisation's ε₁ rises through zero and ε₂, with the free electrons' part, is 2.1. With such a loss a zero counts only if its width is under a fifth of its energy, and this one's width is 0.08 eV, which depends on the assumed damping. By axis, the lowest plasmons are: 0.99 eV across c and 1.08 eV along c.", "Up to 8 eV, the mean ε₂ of the transitions between bands has local peaks of 23 at 2.0 eV and 15 at 4.4 eV. For light polarised along c, the ε₂ of the transitions between bands first reaches 1 at 1.37 eV. It stays under 1 from the plasmon up to 1.37 eV, which is a clear window of 0.30 eV.", "At 633 nm, depending on the polarisation, it reflects 51% across c and 54% along c, a contrast of 3 points.", "Between 0.5 and 5 eV, a small sphere of it in water absorbs with its most prominent peak at 0.93 eV, where its cross-section for each volume is 25 μm² per μm³ and ε is −3.1 + 2.9i for the polarisation that absorbs most. By 5 eV that cross-section has risen further, to 41. The sphere's plasmon needs ε₁ near −3.5 and a small ε₂.", "From 3.16 eV to 4.17 eV, ε₁ is negative for one polarisation and positive for another, and that is the widest of several such stretches. But to count as hyperbolic it has to be larger in size than ε₂ in both, and no such range is 0.05 eV wide. Within that stretch it comes nearest at 3.88 eV, where ε is 5.5 + 13i across c and −2.0 + 12i along c.", "The remaining notes are on the crystal's structure and ground state.", "Spin–orbit coupling takes the ground state's density of states at the Fermi level from 0.26 to 0.31 per eV per atom."]}, "run_times": {"this_property": ["r²SCAN single point with independent-particle optics (4 atoms, 768 k-points, 384-point k-mesh for the optics, 83 bands, k·p interpolation between the k-points): 55 s on 4 vCPUs (AMD EPYC)."]}}